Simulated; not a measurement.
{"material": "amorphous Si₀.₈Tm₀.₂O₁.₉ on 4H-SiC", "family": "amorphous insulators on GaN and silicon carbide", "design": {"channel": "4H-SiC", "host": "Si", "guest": "Tm", "share": 0.2, "nitrogen": 0}, "what": "one cell of amorphous Si₀.₈Tm₀.₂O₁.₉", "formula": "Tm8O76Si32", "method": "Quenched from the melt with the learned potential PET-MAD, which also gave the vibrations, and relaxed with its cell in r²SCAN (our DFT code). The gap with vibrations is from one snapshot, so its difference from the gap at rest is noisy. A gap is at Γ. It passes over one filled level for every 20 anions, and up to as many empty ones that are spread over fewer than ten atoms. The optical permittivity is from r²SCAN in VASP.", "check_against_measurements": {"summary": "Barriers for holes were compared with 18 photoemission values from three groups, mostly of simple oxides on GaN. A change of insulator within one group's values was 0.63 eV off, against 1.03 eV for predicting no change, but among the metal oxides alone it was hardly better than predicting no change. Barriers for electrons failed the same check (1.6 eV off, no better than no change), and oxynitrides, the interface's own dipole and the other properties are unchecked.", "properties": {"barrier for holes": {"bar": "missed, with an error in a change of 0.63 eV, where 0.5 was allowed and predicting no change gives 1.03", "least_change_taken_as_resolved": "0.65 eV"}}, "failed": {"barrier for electrons": "an error in a change of 1.63 eV, against a bar of 0.50 and 1.60 for predicting no change"}}, "known_limit": "Against 12 measured cases on GaN and SiC, ten of this method's conduction edges were within about 0.8 eV, as often high as low. MgO's was about 3 eV too low, and that of an oxide of Al and Ti 1.5 eV too high. So a change in the barrier for electrons between insulators was no better than predicting none. Where our DFT code holds a lanthanide's 4f shell in the core, it uses pslibrary's PAW files with an added f projector. That projector was set by agreement with VASP, so a repeat in VASP isn't wholly independent.", "caveats": ["The learned potential treated Tm as Lu. DFT has Tm with its 4f shell in the core, so the edges leave out any 4f levels.", "By our own rule, a cell is partly crystallised if its cations' strongest Bragg peak is over half a perfect crystal's. Glassy ones have 0.15 to 0.4 of it, and some lie between.", "The hybrid's gaps of these glasses can miss those of real films by about 2 eV either way. Silica's is 9.9 eV against a measured 8.9 (Afanas'ev and Stesmans, 2000), and MgO's barriers on GaN are 2.3 eV for holes and 0.1 for electrons, against a measured 1.2 and 2.8 (Supardan and colleagues, 2019)."], "quench_ps": 13.8, "partly_crystallised": false, "density_g_cm3": 3.452, "optical_permittivity_zz": 2.388, "gap_ev": {"r2scan": 5.141, "hse06": 6.234, "dielectric_dependent_pbe0": 8.693, "dielectric_dependent_pbe0_with_vibrations": 8.448}, "cations": {"Si": {"anions_around": 4.062, "median_bond_angstrom": 1.628}, "Tm": {"anions_around": 6.25, "median_bond_angstrom": 2.285}}, "largest_force_left_ev_angstrom": 0.037, "structure_from_learned_potential": {"lattice_angstrom": [[11.847, 0.0, 0.0], [0.0, 11.847, 0.0], [0.0, 0.0, 11.847]], "sites_fractional": [["O", 0.5576, 0.668, 0.5441], ["O", 0.0884, 0.888, 0.9927], ["O", 0.9959, 0.5385, 0.4673], ["O", 0.2868, 0.1036, 0.9022], ["Si", 0.5767, 0.8355, 0.859], ["Si", 0.7714, 0.7625, 0.3644], ["Si", 0.8024, 0.3221, 0.821], ["Si", 0.9511, 0.4654, 0.36], ["O", 0.2664, 0.1768, 0.3507], ["O", 0.3647, 0.7121, 0.6689], ["O", 0.1495, 0.6721, 0.598], ["Si", 0.8282, 0.235, 0.365], ["O", 0.7736, 0.6961, 0.4971], ["O", 0.9038, 0.9122, 0.8001], ["Si", 0.0554, 0.3681, 0.8169], ["Tm", 0.4547, 0.1527, 0.8533], ["Si", 0.621, 0.4451, 0.7088], ["O", 0.0519, 0.4477, 0.7102], ["O", 0.3196, 0.7734, 0.2509], ["Si", 0.1693, 0.1412, 0.841], ["O", 0.1473, 0.0516, 0.7378], ["Si", 0.2227, 0.209, 0.2291], ["O", 0.514, 0.9514, 0.8003], ["Si", 0.4084, 0.3402, 0.6279], ["O", 0.4862, 0.7129, 0.121], ["O", 0.3246, 0.4471, 0.6276], ["Si", 0.2342, 0.0137, 0.6392], ["O", 0.1864, 0.5233, 0.0947], ["O", 0.6312, 0.4605, 0.2316], ["O", 0.8457, 0.5211, 0.2919], ["O", 0.5734, 0.7755, 0.7174], ["O", 0.3248, 0.8788, 0.0609], ["O", 0.0558, 0.4337, 0.9373], ["Si", 0.9981, 0.0597, 0.2485], ["O", 0.5439, 0.3738, 0.618], ["O", 0.3569, 0.0452, 0.6932], ["O", 0.7432, 0.9645, 0.6423], ["O", 0.7955, 0.4292, 0.9066], ["O", 0.709, 0.8758, 0.3868], ["Si", 0.5668, 0.9834, 0.0921], ["Si", 0.1437, 0.5378, 0.9642], ["Si", 0.8287, 0.8578, 0.9028], ["O", 0.6609, 0.3507, 0.0533], ["Tm", 0.2074, 0.0056, 0.0386], ["O", 0.047, 0.4656, 0.2637], ["O", 0.3173, 0.1654, 0.1379], ["O", 0.6753, 0.5088, 0.4341], ["O", 0.5953, 0.4163, 0.8479], ["Si", 0.7124, 0.5385, 0.3049], ["O", 0.8093, 0.9744, 0.9731], ["Si", 0.6423, 0.3306, 0.1869], ["Si", 0.8079, 0.0537, 0.0884], ["Tm", 0.7296, 0.1627, 0.641], ["O", 0.0835, 0.6602, 0.9637], ["O", 0.8982, 0.7696, 0.9769], ["O", 0.9267, 0.1442, 0.3245], ["O", 0.4936, 0.9215, 0.1903], ["O", 0.9094, 0.9986, 0.1644], ["Si", 0.6711, 0.4514, 0.9613], ["Si", 0.5181, 0.6374, 0.0109], ["O", 0.374, 0.2476, 0.5328], ["Tm", 0.909, 0.107, 0.8768], ["O", 0.739, 0.3534, 0.7015], ["Si", 0.0298, 0.7712, 0.0189], ["O", 0.9027, 0.0906, 0.6838], ["O", 0.0278, 0.7577, 0.158], ["O", 0.1185, 0.7441, 0.3603], ["O", 0.7025, 0.6751, 0.2851], ["Tm", 0.6438, 0.853, 0.5516], ["O", 0.8499, 0.17, 0.0409], ["O", 0.0533, 0.9438, 0.3021], ["O", 0.9067, 0.3434, 0.3972], ["Si", 0.4882, 0.0087, 0.6736], ["Si", 0.6776, 0.5984, 0.534], ["O", 0.76, 0.1914, 0.4707], ["O", 0.6845, 0.0327, 0.1439], ["Si", 0.2497, 0.215, 0.4816], ["O", 0.9379, 0.2913, 0.8171], ["O", 0.5066, 0.7239, 0.904], ["O", 0.2158, 0.3437, 0.2167], ["O", 0.0783, 0.1138, 0.9378], ["Si", 0.8793, 0.9565, 0.6684], ["Si", 0.4949, 0.6729, 0.6742], ["Tm", 0.391, 0.4468, 0.8603], ["Si", 0.174, 0.4747, 0.2192], ["Si", 0.4052, 0.82, 0.1512], ["Si", 0.4413, 0.2142, 0.0925], ["O", 0.9097, 0.7711, 0.3468], ["O", 0.1567, 0.2728, 0.8046], ["O", 0.7145, 0.8101, 0.8541], ["O", 0.6485, 0.5791, 0.0053], ["Si", 0.2631, 0.7484, 0.5862], ["O", 0.4259, 0.2872, 0.98], ["O", 0.5209, 0.2635, 0.193], ["Si", 0.026, 0.8115, 0.28], ["O", 0.2408, 0.563, 0.3054], ["O", 0.1131, 0.1243, 0.1939], ["O", 0.7031, 0.5477, 0.6554], ["O", 0.5843, 0.9024, 0.9871], ["O", 0.5067, 0.5505, 0.7319], ["Si", 0.2524, 0.6968, 0.3385], ["O", 0.3097, 0.7174, 0.46], ["O", 0.7506, 0.1962, 0.8345], ["O", 0.2385, 0.5263, 0.871], ["O", 0.4403, 0.5298, 0.0039], ["Tm", 0.1554, 0.472, 0.577], ["O", 0.2294, 0.8808, 0.6043], ["O", 0.5004, 0.944, 0.5581], ["Tm", 0.9945, 0.7146, 0.52], ["O", 0.7418, 0.2689, 0.2587], ["O", 0.1634, 0.3171, 0.4925], ["O", 0.3992, 0.2897, 0.7563], ["O", 0.9415, 0.8681, 0.5873], ["O", 0.5578, 0.1252, 0.6904], ["O", 0.4997, 0.0973, 0.0408], ["O", 0.2092, 0.0939, 0.5337]]}, "structure_after_r2scan": {"lattice_angstrom": [[11.771, -0.072, -0.044], [-0.072, 11.654, -0.006], [-0.044, -0.006, 12.153]], "sites_fractional": [["O", 0.5556, 0.6637, 0.5442], ["O", 0.0806, 0.8941, 0.0049], ["O", 0.9954, 0.5364, 0.4659], ["O", 0.2901, 0.1014, 0.8997], ["Si", 0.5738, 0.8331, 0.8567], ["Si", 0.769, 0.7653, 0.3675], ["Si", 0.8049, 0.3231, 0.8231], ["Si", 0.9499, 0.4639, 0.36], ["O", 0.2722, 0.1718, 0.351], ["O", 0.3636, 0.7072, 0.6625], ["O", 0.1504, 0.6688, 0.5885], ["Si", 0.8217, 0.2314, 0.3644], ["O", 0.7719, 0.6963, 0.4957], ["O", 0.9016, 0.912, 0.7999], ["Si", 0.0596, 0.3733, 0.8193], ["Tm", 0.46, 0.1493, 0.8528], ["Si", 0.622, 0.4454, 0.7115], ["O", 0.0591, 0.4514, 0.7131], ["O", 0.3224, 0.7753, 0.2501], ["Si", 0.1737, 0.1442, 0.8403], ["O", 0.1466, 0.0587, 0.7358], ["Si", 0.2264, 0.2094, 0.2336], ["O", 0.5089, 0.9488, 0.7993], ["Si", 0.4097, 0.3369, 0.6297], ["O", 0.4838, 0.7114, 0.1159], ["O", 0.3246, 0.444, 0.6268], ["Si", 0.2321, 0.0161, 0.6403], ["O", 0.1833, 0.5223, 0.1015], ["O", 0.6304, 0.4619, 0.2313], ["O", 0.8458, 0.5243, 0.2938], ["O", 0.572, 0.7734, 0.7168], ["O", 0.3216, 0.8797, 0.0625], ["O", 0.057, 0.4378, 0.9376], ["Si", 0.9956, 0.0623, 0.2479], ["O", 0.5467, 0.371, 0.6205], ["O", 0.3556, 0.048, 0.694], ["O", 0.7418, 0.9626, 0.643], ["O", 0.7983, 0.4294, 0.9091], ["O", 0.7084, 0.8803, 0.3914], ["Si", 0.5673, 0.9829, 0.0863], ["Si", 0.1465, 0.5409, 0.9726], ["Si", 0.8283, 0.8549, 0.9013], ["O", 0.6634, 0.3525, 0.0547], ["Tm", 0.2073, 0.0123, 0.0392], ["O", 0.0474, 0.4608, 0.2679], ["O", 0.3151, 0.1659, 0.1381], ["O", 0.6744, 0.5058, 0.4326], ["O", 0.5979, 0.4163, 0.8488], ["Si", 0.7114, 0.5389, 0.3069], ["O", 0.8133, 0.972, 0.9723], ["Si", 0.6417, 0.3314, 0.1849], ["Si", 0.8108, 0.0558, 0.0823], ["Tm", 0.7314, 0.1646, 0.6391], ["O", 0.0885, 0.6654, 0.9725], ["O", 0.8965, 0.764, 0.9732], ["O", 0.9213, 0.1415, 0.3249], ["O", 0.4972, 0.921, 0.1846], ["O", 0.9088, 0.0019, 0.1619], ["Si", 0.6734, 0.4523, 0.9618], ["Si", 0.5203, 0.6357, 0.0096], ["O", 0.3757, 0.2443, 0.5343], ["Tm", 0.9115, 0.1054, 0.8739], ["O", 0.742, 0.3564, 0.7062], ["Si", 0.0249, 0.7721, 0.025], ["O", 0.9034, 0.0918, 0.6834], ["O", 0.0156, 0.7554, 0.1602], ["O", 0.1179, 0.7453, 0.3557], ["O", 0.6986, 0.6773, 0.2893], ["Tm", 0.6399, 0.8526, 0.5504], ["O", 0.8552, 0.1724, 0.0339], ["O", 0.0515, 0.9452, 0.2993], ["O", 0.9004, 0.342, 0.3976], ["Si", 0.4855, 0.0065, 0.6747], ["Si", 0.6766, 0.5943, 0.5323], ["O", 0.7547, 0.1867, 0.4688], ["O", 0.6861, 0.0358, 0.1346], ["Si", 0.2523, 0.2114, 0.4788], ["O", 0.9413, 0.2937, 0.8166], ["O", 0.5039, 0.7199, 0.9028], ["O", 0.2243, 0.3461, 0.2249], ["O", 0.0822, 0.1164, 0.9343], ["Si", 0.8785, 0.9555, 0.6701], ["Si", 0.4942, 0.6692, 0.6714], ["Tm", 0.3909, 0.4425, 0.8633], ["Si", 0.1748, 0.4755, 0.2242], ["Si", 0.4043, 0.8195, 0.1486], ["Si", 0.4387, 0.2147, 0.0888], ["O", 0.908, 0.7734, 0.3496], ["O", 0.1642, 0.2799, 0.8108], ["O", 0.712, 0.8081, 0.8537], ["O", 0.6534, 0.5829, 0.0042], ["Si", 0.2634, 0.7494, 0.5821], ["O", 0.4226, 0.2855, 0.9775], ["O", 0.5177, 0.2655, 0.1875], ["Si", 0.0227, 0.8109, 0.2788], ["O", 0.2424, 0.5655, 0.3084], ["O", 0.1114, 0.1302, 0.1977], ["O", 0.7037, 0.5479, 0.6521], ["O", 0.5826, 0.9036, 0.9817], ["O", 0.5078, 0.5474, 0.732], ["Si", 0.2536, 0.7019, 0.3384], ["O", 0.3099, 0.729, 0.4571], ["O", 0.7523, 0.1947, 0.833], ["O", 0.2443, 0.5325, 0.8847], ["O", 0.4485, 0.5208, 0.0048], ["Tm", 0.1546, 0.4692, 0.5746], ["O", 0.226, 0.8802, 0.6096], ["O", 0.4929, 0.9394, 0.5627], ["Tm", 0.9932, 0.7156, 0.5153], ["O", 0.7376, 0.2661, 0.2582], ["O", 0.165, 0.3139, 0.4863], ["O", 0.4021, 0.2866, 0.7552], ["O", 0.9414, 0.8669, 0.5912], ["O", 0.5604, 0.1224, 0.6904], ["O", 0.497, 0.097, 0.0389], ["O", 0.2084, 0.0907, 0.5326]]}, "run_times": ["r²SCAN and HSE06 on the channel's crystal in our DFT code (8 atoms): 8 s on 16 vCPUs (Intel Xeon).", "melt, quench and vibrations of the glass with PET-MAD, 6 runs (116 atoms): 1,670 to 2,416 s each on 4 vCPUs (AMD EPYC, Intel Xeon).", "r²SCAN relaxation of the glass in our DFT code, 6 runs (116 atoms): 146 to 759 s each on 16 vCPUs (AMD EPYC, Intel Xeon).", "levels of the glass in our DFT code, once with HSE06 and twice with dielectric-dependent PBE0, 6 runs (116 atoms): 254 to 1,258 s each on 16 vCPUs (AMD EPYC, Intel Xeon).", "melt and quench of the insulator on the channel with PET-MAD, 10 runs (296 atoms): 1,083 to 3,422 s each on 16 vCPUs (AMD EPYC).", "r²SCAN relaxation of the stack in our DFT code, 10 runs (392 atoms): 172 to 1,094 s each on 16 vCPUs (AMD EPYC, Intel Xeon)."]}